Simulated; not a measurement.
{"series": "A molecule breaks one of a surface atom's bonds (the etchant: H₂O; the proton's relay: none; the surface: amorphous Si₂N₂O with 1.7 NH₂, 3.4 OH and 3.4 NH per nm²; the site: 1; the bond: to *O (a back bond); the atom's bonds to the solid: 3)", "what_changes": "the atom's end groups", "about": "These values are gathered from the members' own records, and the series may have further members that aren't given here. A pair of members is compared in the methods that have both. The methods disagree on it if two put it in opposite orders, each by more than any stated margin, and it's otherwise too close to tell if one is within that margin. Signs are counted likewise. A percentage is null where the mean size is within the margin. Agreement between methods doesn't show that they're right.", "quantities": [{"quantity": "the barrier from the lowest earlier minimum on the surface to the saddle, in eV", "methods_and_checks": ["Plane-wave PAW DFT on slabs in VASP 6.6.1, with no zero-point terms. A learned potential proposed the structures, r²SCAN+rVV10 converged them, and any other method is a single point on those. Where 17 saddles from the same search were set against experiments, mostly for small molecules on silicon and metals, r²SCAN+rVV10's energy from the gas was off by 0.38 eV on average (70% of their mean size), and too low in 16. Against seven measured activation energies of eliminations from silanes, halodisilanes and germanes in the gas, r²SCAN+rVV10 with zero-point terms was off by 0.18 eV on average (8%), and missed our mark on the changes between like reactions (0.28 eV off, or about 100% of their mean size). On those molecules ωB97M-V (7%) and CCSD(T) (5%) met our marks. The highest step of one atom's removal didn't predict the measured activation energies of eight whole etches of Si and SiO₂, and missed our mark. Three of those, all by halogens or their atoms, had a stage for which no path to a stable product was found, and the other five were off by 0.8 eV on average (about 80%). These checks, and any counts of repeated searches, are from calculations in our DFT code, another code. The quickest 26 of 28 steps that were searched afresh in both codes had the same sort of outcome, though in one a search found only a part of the path. Their r²SCAN+rVV10 barriers and other energies differed by a mean 0.018 eV (under 2%), and by at most 0.05 eV but for two reaction energies (0.13 and 0.28 eV), whose searches probably found different products. The other 2 weren't compared. RPBE has no dispersion term, so can put a state that dispersion binds, as it does a large adsorbed molecule, far too high. The methods' agreement is therefore also counted without it."]}, {"quantity": "the largest rise on the whole way from the reactants to the products, any desorption included, in eV", "methods_and_checks": ["Plane-wave PAW DFT on slabs in VASP 6.6.1, with no zero-point terms. A learned potential proposed the structures, r²SCAN+rVV10 converged them, and any other method is a single point on those. Where 17 saddles from the same search were set against experiments, mostly for small molecules on silicon and metals, r²SCAN+rVV10's energy from the gas was off by 0.38 eV on average (70% of their mean size), and too low in 16. Against seven measured activation energies of eliminations from silanes, halodisilanes and germanes in the gas, r²SCAN+rVV10 with zero-point terms was off by 0.18 eV on average (8%), and missed our mark on the changes between like reactions (0.28 eV off, or about 100% of their mean size). On those molecules ωB97M-V (7%) and CCSD(T) (5%) met our marks. The highest step of one atom's removal didn't predict the measured activation energies of eight whole etches of Si and SiO₂, and missed our mark. Three of those, all by halogens or their atoms, had a stage for which no path to a stable product was found, and the other five were off by 0.8 eV on average (about 80%). These checks, and any counts of repeated searches, are from calculations in our DFT code, another code. The quickest 26 of 28 steps that were searched afresh in both codes had the same sort of outcome, though in one a search found only a part of the path. Their r²SCAN+rVV10 barriers and other energies differed by a mean 0.018 eV (under 2%), and by at most 0.05 eV but for two reaction energies (0.13 and 0.28 eV), whose searches probably found different products. The other 2 weren't compared. RPBE has no dispersion term, so can put a state that dispersion binds, as it does a large adsorbed molecule, far too high. The methods' agreement is therefore also counted without it."]}, {"quantity": "the saddle's energy from the gas, in eV", "methods_and_checks": ["Plane-wave PAW DFT on slabs in VASP 6.6.1, with no zero-point terms. A learned potential proposed the structures, r²SCAN+rVV10 converged them, and any other method is a single point on those. Where 17 saddles from the same search were set against experiments, mostly for small molecules on silicon and metals, r²SCAN+rVV10's energy from the gas was off by 0.38 eV on average (70% of their mean size), and too low in 16. Against seven measured activation energies of eliminations from silanes, halodisilanes and germanes in the gas, r²SCAN+rVV10 with zero-point terms was off by 0.18 eV on average (8%), and missed our mark on the changes between like reactions (0.28 eV off, or about 100% of their mean size). On those molecules ωB97M-V (7%) and CCSD(T) (5%) met our marks. The highest step of one atom's removal didn't predict the measured activation energies of eight whole etches of Si and SiO₂, and missed our mark. Three of those, all by halogens or their atoms, had a stage for which no path to a stable product was found, and the other five were off by 0.8 eV on average (about 80%). These checks, and any counts of repeated searches, are from calculations in our DFT code, another code. The quickest 26 of 28 steps that were searched afresh in both codes had the same sort of outcome, though in one a search found only a part of the path. Their r²SCAN+rVV10 barriers and other energies differed by a mean 0.018 eV (under 2%), and by at most 0.05 eV but for two reaction energies (0.13 and 0.28 eV), whose searches probably found different products. The other 2 weren't compared. RPBE has no dispersion term, so can put a state that dispersion binds, as it does a large adsorbed molecule, far too high. The methods' agreement is therefore also counted without it."], "agreement": {"margin": 0.03, "all methods but RPBE": {"on_each_pair's_order": {"agree": 1, "disagree": 0}}, "all methods": {"on_each_pair's_order": {"agree": 1, "disagree": 0}}, "HSE06-D3(BJ) against r²SCAN+rVV10": {"on_each_pair's_order": {"agree": 1, "disagree": 0}, "mean_difference": 0.16, "mean_absolute_difference_as_percent_of_the_mean_size": 18.5}, "rev-vdW-DF2 against r²SCAN+rVV10": {"on_each_pair's_order": {"agree": 1, "disagree": 0}, "mean_difference": -0.05, "mean_absolute_difference_as_percent_of_the_mean_size": 5.8}, "RPBE against r²SCAN+rVV10": {"on_each_pair's_order": {"agree": 1, "disagree": 0}, "mean_difference": 0.505, "mean_absolute_difference_as_percent_of_the_mean_size": 58.4}}}, {"quantity": "the adsorption energy, in eV"}, {"quantity": "the reaction energy, in eV", "methods_and_checks": ["Plane-wave PAW DFT on slabs in VASP 6.6.1, with no zero-point terms. A learned potential proposed the structures, r²SCAN+rVV10 converged them, and any other method is a single point on those. Where 17 saddles from the same search were set against experiments, mostly for small molecules on silicon and metals, r²SCAN+rVV10's energy from the gas was off by 0.38 eV on average (70% of their mean size), and too low in 16. Against seven measured activation energies of eliminations from silanes, halodisilanes and germanes in the gas, r²SCAN+rVV10 with zero-point terms was off by 0.18 eV on average (8%), and missed our mark on the changes between like reactions (0.28 eV off, or about 100% of their mean size). On those molecules ωB97M-V (7%) and CCSD(T) (5%) met our marks. The highest step of one atom's removal didn't predict the measured activation energies of eight whole etches of Si and SiO₂, and missed our mark. Three of those, all by halogens or their atoms, had a stage for which no path to a stable product was found, and the other five were off by 0.8 eV on average (about 80%). These checks, and any counts of repeated searches, are from calculations in our DFT code, another code. The quickest 26 of 28 steps that were searched afresh in both codes had the same sort of outcome, though in one a search found only a part of the path. Their r²SCAN+rVV10 barriers and other energies differed by a mean 0.018 eV (under 2%), and by at most 0.05 eV but for two reaction energies (0.13 and 0.28 eV), whose searches probably found different products. The other 2 weren't compared. RPBE has no dispersion term, so can put a state that dispersion binds, as it does a large adsorbed molecule, far too high. The methods' agreement is therefore also counted without it."], "agreement": {"margin": 0.03, "all methods but RPBE": {"on_each_pair's_order": {"agree": 1, "disagree": 0}}, "all methods": {"on_each_pair's_order": {"agree": 1, "disagree": 0}}, "HSE06-D3(BJ) against r²SCAN+rVV10": {"on_each_pair's_order": {"agree": 1, "disagree": 0}, "mean_difference": 0.115, "mean_absolute_difference_as_percent_of_the_mean_size": 19.8}, "rev-vdW-DF2 against r²SCAN+rVV10": {"on_each_pair's_order": {"agree": 1, "disagree": 0}, "mean_difference": 0.075, "mean_absolute_difference_as_percent_of_the_mean_size": 12.9}, "RPBE against r²SCAN+rVV10": {"on_each_pair's_order": {"agree": 1, "disagree": 0}, "mean_difference": 0.4, "mean_absolute_difference_as_percent_of_the_mean_size": 69.0}}}]}